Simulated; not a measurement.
{"formula": "AgGaS2", "space_group": "Pna2_1", "property": "dielectric response", "method": {"name": "r²SCAN perturbation theory, at 0 K", "program": "dft", "known_error": "In our tests against measurements, in r²SCAN, electronic permittivities over 5, in transition metals' compounds, were typically 16% too high (12 crystals), and static ones under 20 in those compounds were 13% off (10, mostly measured at room temperature)."}, "notes": ["The indices and the reflectance, at normal incidence, hold well below the gap and above the vibrations, and the polarisability is by Clausius and Mossotti's relation. A single permittivity is a mean over directions, and the single index and the reflectance follow from the mean electronic permittivity. The principal indices are listed lowest first, and the birefringence is their spread.", "Tensors have x along a and y in the plane of a and b, and a Born tensor is that of the atom at its site's listed position, with a row for each direction of the field. An element's sites are numbered in the structure's order.", "The listed frequencies are harmonic, at Γ and transverse, with each degenerate set given once. Stability away from Γ wasn't calculated.", "The static permittivity is for a cell that keeps its shape, so it leaves out any part from a piezoelectric strain.", "The remaining notes are on the crystal's structure and ground state.", "r²SCAN puts Cu's and Ag's filled d levels too high, so such a compound's gap is typically 0.6 to 1.1 eV too narrow, and can close."], "caution": "Some of these results are doubtful; see the notes after them.", "values": {"static_permittivity": 8.89, "electronic_permittivity": 6.13, "ionic_permittivity": 2.76, "refractive_index": 2.48, "principal_refractive_indices": [2.452, 2.473, 2.505], "birefringence": 0.053, "reflectance_below_the_gap": 0.18, "electronic_polarisability_Å3_per_formula_unit": 13.0, "static_permittivity_tensor": [[8.94, 0, 0], [0, 8.68, 0], [0, 0, 9.05]], "electronic_permittivity_tensor": [[6.01, 0, 0], [0, 6.12, 0], [0, 0, 6.27]], "born_charges_e": [{"site": "Ag", "mean": 1.02, "tensor": [[0.95, 0.04, 0.04], [0.09, 1.05, 0.01], [0.01, -0.05, 1.05]]}, {"site": "Ga", "mean": 2.75, "tensor": [[2.75, -0.21, 0.06], [0.12, 2.65, 0.19], [-0.06, -0.16, 2.85]]}, {"site": "S1", "mean": -1.9, "tensor": [[-1.33, -0.24, -0.19], [-0.35, -1.88, -0.57], [-0.2, -0.54, -2.49]]}, {"site": "S2", "mean": -1.87, "tensor": [[-2.37, 0.5, 0.13], [0.55, -1.82, 0.19], [0.1, 0.17, -1.41]]}], "infrared_active_frequencies_cm-1": [38, 38, 43, 48, 61, 63, 76, 86, 92, 100, 128, 153, 158, 172, 173, 201, 202, 220, 228, 228, 234, 284, 297, 306, 318, 324, 335, 348, 355, 358, 362, 370, 373], "permittivity_that_each_adds": [0.0, 0.05, 0.0, 0.05, 0.0, 0.01, 0.0, 0.0, 0.06, 0.01, 0.03, 0.08, 0.01, 0.02, 0.01, 0.01, 0.39, 0.37, 0.11, 0.01, 0.09, 0.01, 0.1, 0.32, 0.27, 0.13, 0.0, 0.03, 0.29, 0.14, 0.0, 0.16, 0.01], "other_optical_frequencies_cm-1": [36, 56, 61, 100, 130, 175, 209, 237, 281, 332, 361, 365], "highest_polar_longitudinal_frequency_cm-1": 392}, "measured": ["Measured on AgGaS2 (chalcopyrite, I-42d): electronic permittivity 5.7.", "Measured on AgGaS2 (I-42d): highest zone-centre phonon 368.3 cm⁻¹ (E(TO) mode).", "Measured on AgGaS2 (I-42d): highest zone-centre phonon 368 cm⁻¹ (a transverse E mode).", "Measured on AgGaS2 (chalcopyrite, I-42d): refractive index 2.4.", "Measured on AgGaS2 (I-42d): size of the birefringence 0.053 (single crystal, negative uniaxial).", "Measured on AgGaS2 (I-42d): size of the birefringence 0.054 (ne < no).", "Measured on AgGaS2 (chalcopyrite, I-42d): static permittivity 8.37.", "Measured on AgGaS2 (I-42d): static permittivity 8.41 (average over crystal directions)."], "structure": {"cell": {"a": 6.631, "b": 8.043, "c": 6.478}, "sites": [["Ag", "4a", 0.0856, 0.1263, 0], ["Ga", "4a", 0.0689, 0.6261, 0.008], ["S", "4a", 0.0589, 0.6083, 0.6545], ["S", "4a", 0.1001, 0.1404, 0.6097]], "relaxed_in": "r²SCAN", "starting_structure": "a guess, made by putting other elements into another crystal's structure, and relaxing or resizing it with learned potentials"}, "ground_state": {"method": "r²SCAN", "program": "dft", "energy_above_hull_meV_per_atom": 0, "magnetic_order": "none"}, "notes_on_the_results": {"notes": ["The k-mesh may be coarse for the vibrations. It wasn't refined further, since a small error in their forces would change the static permittivity by under 4%.", "Of the 2.76 that the ions add to the mean permittivity, 0.39 comes from the vibration at 202 cm⁻¹ (kinetic energy 81% S and 11% Ag), 0.37 from that at 220 cm⁻¹ (84% S) and 0.32 from that at 306 cm⁻¹ (63% S and 36% Ga). The polar vibrations' mean frequency, weighted by what each adds and taken over inverse squares, is 222 cm⁻¹. That leaves out those under 63 cm⁻¹, which together add only 0.10.", "The lowest optical vibration's kinetic energy is 84% Ag and 12% S, and the highest one's 85% S and 15% Ga."]}, "run_times": {"this_property": ["r²SCAN DFPT Γ-point phonons, permittivity and Born charges with their ground state (16 atoms, 48 k-points, further k-points of its own for the field's response): 1.9 min on 16 vCPUs (AMD EPYC)."]}}